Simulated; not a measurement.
{"formula": "ZnInP", "space_group": "R-3m", "property": "optical response and colour of a metal", "method": {"name": "r²SCAN", "program": "dft", "known_error": "In our tests on 21 metals, its reflectance near 633 nm missed the measured one by 4 percentage points in the median, but by 19 to 28 in copper, TiN and AuAl₂, and in an earlier test by 38 in VN."}, "notes": ["The spectrum is that of independent particles, without local fields or spin–orbit coupling. The free electrons' damping isn't calculated, but taken as 0.1 eV. The transitions between bands are smeared by 0.1 eV, and their lifetimes, which would smooth peaks and dips, are left out.", "A reflectance is a flat surface's at normal incidence, and the colour is that of its mirror reflection in daylight. They and ε are means over polarisations. The film is free-standing and has that mean ε, and the sunlight is AM1.5G. The sphere is far smaller than the wavelength, and a value for a range is a mean over photon energy. The dip is the lowest clear local minimum from 390 to 750 nm, and its place is only rough.", "The lowest plasmon is taken as the first energy at which ε₁ rises through zero with an ε₂ under 2, or under 5 if that zero is sharp. The strongest peak of energy loss can lie far higher."], "values": {"unscreened_plasma_energy_of_free_electrons_eV": 3.79, "least_unscreened_plasma_energy_over_polarisations_eV": 3.13, "polarisation_of_plasmon_and_onset": "across c", "lowest_plasmon_eV": 0.85, "interband_onset_eV": null, "width_of_clear_window_above_plasmon_eV": 0.0, "reflectance_percent": {"450 nm": 52, "550 nm": 56, "633 nm": 56, "650 nm": 56}, "permittivity_at_633_nm": {"ε1": 8.2, "ε2": 32}, "dip_in_reflectance": {"wavelength_nm": 410, "reflectance_percent": 52}, "interband_ε2": {"0.5 eV": 1.2, "0.75 eV": 1.4, "1 eV": 3.9, "1.25 eV": 16, "1.5 eV": 23, "2 eV": 31, "3 eV": 17, "5 eV": 8.1}, "colour_CIELAB": {"L*": 79, "a*": 0, "b*": 3, "C*": 3}, "sunlight_absorbed_by_an_opaque_piece_percent": 47, "daylight_through_a_10_nm_film_percent": 16, "width_of_hyperbolic_range_eV": 0.18, "absorption_of_a_small_sphere_in_water_um2_per_um3": {"400 to 700 nm": 11, "700 to 1350 nm": 2.6}, "mean_interband_ε2_from_800_to_2500_nm": 8.9}, "structure": {"cell": {"a": 3.965, "c": 27.689}, "sites": [["Zn", "6c", 0, 0, 0.1353], ["In", "6c", 0, 0, 0.3744], ["P", "6c", 0, 0, 0.2269]], "relaxed_in": "r²SCAN", "starting_structure": "a calculated one from the Alexandria database"}, "ground_state": {"method": "r²SCAN", "program": "dft", "energy_above_hull_meV_per_atom": 105, "magnetic_order": "none"}, "notes_on_the_results": {"notes": ["The free electrons' plasma energy is 3.79 eV (4.1 across c and 3.1 along c). The plasmon is given for light polarised across c, where the crystal conducts best. With the transitions between bands, the lowest plasmon lies at 0.85 eV, where that polarisation's ε₁ rises through zero and ε₂, with the free electrons' part, is 4.4. With such a loss a zero counts only if its width is under a fifth of its energy, and this one's width is 0.14 eV, which depends on the assumed damping. By axis, the lowest plasmons are: 0.85 eV across c and none under 8 eV (a zero at 0.55 eV is too damped) along c.", "Up to 8 eV, the mean ε₂ of the transitions between bands has a local peak of 33 at 1.9 eV. For light polarised across c, the ε₂ of the transitions between bands is already over 1 at 0.3 eV, the lowest energy that is looked at, so no onset is given. But it falls under 1 higher up. Counting only energies below 5 eV, it stays there longest from 0.51 eV, and that stretch ends at 0.72 eV. It is over 1 at the plasmon, so no clear window, in which it would stay under 1, opens there.", "At 633 nm, by axis, ε is 9.1 + 23i across c and 6.5 + 50i along c. Depending on the polarisation, it reflects 52% across c and 66% along c, a contrast of 14 points.", "Between 0.5 and 5 eV, a small sphere of it in water absorbs with its most prominent peak at 0.81 eV, where its cross-section for each volume is 12 μm² per μm³ and ε is −2.8 + 4.6i for the polarisation that absorbs most. By 5 eV that cross-section has risen further, to 64. The sphere's plasmon needs ε₁ near −3.5 and a small ε₂.", "From 0.60 eV to 0.78 eV the crystal is hyperbolic: ε₁ is negative for one polarisation and positive for another, and in both larger in size than ε₂. The loss matters least at 0.66 eV, where ε is −17 + 6.4i across c and 13 + 4.7i along c. Its lower end is set by the positive ε₁, and just beyond it ε is 5.4 + 5.9i along c. Its upper end is set by the negative ε₁, and just beyond it ε is −4.3 + 4.7i across c."]}, "run_times": {"this_property": ["r²SCAN single point with independent-particle optics (6 atoms, 578 k-points, 289-point k-mesh for the optics, 68 bands, k·p interpolation between the k-points): 48 s on 4 vCPUs (Intel Xeon)."]}}